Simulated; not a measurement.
{"formula": "Rb3KMo2O8", "space_group": "P-3m1", "property": "orbital make-up of the electronic states", "method": {"name": "r²SCAN, with Löwdin's projections of the states", "program": "our DFT code", "known_error": "In our tests on 61 crystals, our DFT code and VASP agreed within 0.05 eV on a centre and 1 point on a share nine times in ten, but another choice of orbitals often changes a share by 10 to 60% of itself, and typically moves a centre by 0.1 eV, or by 0.3 for an early metal's d and 0.7 for a metal's p."}, "notes": ["Our DFT code projects the states on free atoms' orbitals, made orthogonal by Löwdin's method, and our own script averages over energy, so counts and shares are approximate.", "A shell's centre is the mean energy of the middle 80% of its filled states, over all its element's atoms, and its marks are the means around their 10% and 90% points. Its count includes its share of the bonds, so a formally empty shell has one too.", "What a shell has below the lowest energy that is counted, as in the 2s bands of N, O and F, is left out, so its count can be short.", "Energies are from the valence-band top, and states are counted down to −12 eV, or −17 for Rb 4p and K 3p. A shell may have gaps between its marks, so its centre is a mean and needn't be a level. Weight in a distant band can pull a mark far out, and the centre too.", "The shares of the highest filled and the lowest empty state are means over any states that are degenerate with them. Those within 0.3 eV can differ, since a flatter band nearby can outweigh that state.", "The rest of the states lies in shells that aren't named, such as most elements' outer s, or in no orbital, as between the atoms. Most metals' empty p shells aren't projected on, so their neighbours' counts and shares take in part of that weight.", "These states are calculated without spin–orbit coupling, which would split Rb 4p.", "The remaining notes are on the crystal's structure and ground state.", "In a wide-gap oxide of Ti, V, Nb, Ta, Mo or W, the gap in r²SCAN is typically 0 to 15% below the measured edge of absorption, by our tests."], "values": {"filled_shells": {"Rb 4p": {"electrons_per_atom": 6.0, "centre_eV": -8.43, "lower_mark_eV": -8.6, "upper_mark_eV": -8.1}, "K 3p": {"electrons_per_atom": 6.0, "centre_eV": -10.44, "lower_mark_eV": -10.5, "upper_mark_eV": -10.3}, "Mo 4d": {"electrons_per_atom": 3.5, "centre_eV": -2.91, "lower_mark_eV": -3.2, "upper_mark_eV": -2.7}, "O 2p": {"electrons_per_atom": 4.9, "centre_eV": -1.21, "lower_mark_eV": -3.0, "upper_mark_eV": -0.1}}, "shares_within_0.3_eV_of_the_valence_band_top_percent": {"O 2p": 98, "the rest": 2}, "shares_within_0.3_eV_of_the_conduction_band_bottom_percent": {"Mo 4d": 53, "O 2p": 36, "the rest": 11}, "shares_of_the_highest_filled_state_percent": {"O 2p": 99, "the rest": 1}, "shares_of_the_lowest_empty_state_percent": {"Mo 4d": 52, "O 2p": 32, "the rest": 16}}, "structure": {"cell": {"a": 6.324, "c": 8.09}, "sites": [["Rb", "1a", 0, 0, 0], ["Rb", "2d", "1/3", "2/3", 0.3406], ["K", "1b", 0, 0, 0.5], ["Mo", "2d", "1/3", "2/3", 0.7929], ["O", "2d", "1/3", "2/3", 0.0097], ["O", "6i", 0.1823, 0.8177, 0.7137]], "relaxed_in": "r²SCAN", "starting_structure": "a calculated one from the Alexandria database"}, "ground_state": {"method": "r²SCAN", "program": "our DFT code", "energy_above_hull_meV_per_atom": 7, "magnetic_order": "none"}, "notes_on_the_results": {"notes": ["The highest energy at which Rb 4p holds most of the states is −8.01 eV, and the next band begins 4.70 eV above that. The highest energy at which K 3p holds most of the states is −10.31 eV, and the next band begins 1.60 eV above that."]}, "run_times": {"this_property": ["Our DFT code, r²SCAN single point with density of states (14 atoms, 75 k-points, 700-point k-mesh for the density of states): 16 s on 16 vCPUs (Intel Xeon)."]}}